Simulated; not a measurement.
{"material": "Al0.67Sc0.33N with Ga on 8.33% of the cation sites, as a (0001) film at -1% biaxial strain", "series": ["Al0.67Sc0.33N with 4 X on cation sites, in a cell of 48 formula units, as a film at -1% strain: the element X changes", "Al0.67Sc0.33N with 4 Ga on cation sites, in a cell of 48 formula units, as a film: the strain changes", "Al0.67Sc0.33N with n Ga on cation sites, in a cell of 48 formula units, as a film at -1% strain: the number n changes"], "method": "Plane-wave PAW DFT in our DFT code, with static nuclei, in a neutral periodic cell of 48 formula units, Al28Sc16Ga4N48. Structures were searched with the learned potential PET-MAD, which also proposed the steps, and relaxed on r²SCAN+rVV10's forces at the k-point (¼, ¼, ¼). Values in r²SCAN, PBEsol and LDA are each relaxed again in that functional, on its own lattice, and HSE06's are single points on the r²SCAN+rVV10 structures. Energies, gaps and charges are taken on four k-points that include Γ, after a search for lower electronic states, which also tries spin in the main method, and in the others if the gap is narrow. A gap is between the last filled and the first empty level there, a defect's included. The smooth cutoff is centred at 570 eV, or 510 eV in HSE06. The film is a bulk cell with no surfaces, whose plane is held at this strain from the same composition's stress-free wurtzite phase (positive is tensile). Its height is free. The cations are in one fixed quasi-random arrangement. Coordinations are Hoppe's effective ones, with their weighted bond lengths. The layered structure is the wurtzite's own cell, relaxed with each column's mean buckling held at zero, so it needn't be a minimum. Two cells' levels are lined up by the mean electrostatic potential at their N atoms. There is no vibrational, surface or interface energy.", "known_errors": ["The checks against measurements give mean differences, for r²SCAN+rVV10 unless another method is named. Our marks were set beforehand. A value's is in brackets, and changes between compositions or stresses have to be within 50% of their size, with 80% going the right way.", "The lattice constant a, against AlScN and GaScN films: 0.8% off on 13 values (mark 1%); the changes are 31% off; 9 of 9 go the right way. This met our marks.", "The ratio c/a, against AlScN, AlBN, GaScN and ZnMgO films: 0.9% off on 20 values (mark 1.5%); the changes are 33% off; 12 of 12 go the right way. This met our marks.", "The HSE06 gap, against AlScN, AlBN, AlYN and ZnMgO films: 12% off on 13 values (mark 10%); the changes are 39% off; 7 of 8 go the right way. This missed our marks.", "The dopant's share past which rock salt is lower than wurtzite, against where it first appears in films: 33% off on 4 values (mark 25%). This missed our marks. It's 49% against 35 to 40% in AlScN, 37% against 58% in ZnMgO, and 19% against 30% in AlCrN.", "Other dopants weren't checked, nor the effects of vacancies or strain.", "VASP's r²SCAN+rVV10 differs by 1% on 7 energies (of 339 meV per formula unit on average).", "In undoped crystals, on 33 energies (of 350 meV per formula unit on average), the differences from the RPA are 3% for r²SCAN+rVV10, 5% for r²SCAN, 9% for PBEsol, 6% for LDA and 4% for HSE06.", "A doped cell's stress-free phases are searched twice, the second time harder. So a lower form may remain.", "Another quasi-random arrangement of the dopants changed 36 energies between phases by 5% on average, and 27 meV per formula unit at most."], "energy_over_the_wurtzite_phase_meV_per_formula_unit": {"layered hexagonal (held flat)": {"r²SCAN+rVV10": 314.2, "r²SCAN": 324.6, "PBEsol": 272.9, "LDA": 268.0, "HSE06": 313.8, "methods_agree_on_the_sign": "yes"}}, "lowest_of_these": {"r²SCAN+rVV10": "wurtzite", "r²SCAN": "wurtzite", "PBEsol": "wurtzite", "LDA": "wurtzite", "HSE06": "wurtzite"}, "changes": {"from": "Al0.67Sc0.33N with Ga on 8.33% of the cation sites, as a (0001) film at 0% biaxial strain", "the layered hexagonal (held flat) phase's energy over the wurtzite phase's, in meV per formula unit": {"r²SCAN+rVV10": 69.4, "r²SCAN": 68.6, "PBEsol": 67.2, "LDA": 69.2, "HSE06": 68.6, "methods_agree_on_the_sign": "yes"}, "the wurtzite phase's gap, in eV": {"r²SCAN+rVV10": 0.17, "r²SCAN": 0.15, "PBEsol": 0.2, "LDA": 0.21, "HSE06": 0.22, "methods_agree_on_the_sign": "yes"}, "the wurtzite phase's last filled and first empty levels, in eV": {"HSE06": [-0.14, 0.07]}}, "phases": {"wurtzite": {"search": "PET-MAD relaxed 17 starts, of which 17 kept this phase, and r²SCAN+rVV10 refined 1.", "r²SCAN+rVV10": {"a_A": 3.233, "c_A": 5.082, "c_over_a": 1.572, "mean_u": 0.3883, "least_and_most_buckling_of_a_column_A": [0.39, 0.67], "volume_per_cation_site_A3": 23.01, "by_element": {"Al": {"coordination": 4.0, "bond_A": 1.9, "bader_charge_e": 2.49}, "Sc": {"coordination": 4.0, "bond_A": 2.066, "bader_charge_e": 1.88}, "Ga": {"coordination": 4.0, "bond_A": 1.952, "bader_charge_e": 1.63}, "N": {"coordination": 3.8, "bond_A": 1.944, "bader_charge_e": -2.22}}, "mean_stress_in_the_plane_GPa": -3.1}, "r²SCAN": {"a_A": 3.236, "c_A": 5.097}, "PBEsol": {"a_A": 3.238, "c_A": 5.072}, "LDA": {"a_A": 3.215, "c_A": 5.018}, "gap_eV": {"r²SCAN+rVV10": 3.88, "r²SCAN": 3.91, "PBEsol": 3.42, "LDA": 3.38, "HSE06": 4.8}}, "layered hexagonal (held flat)": {"r²SCAN+rVV10": {"a_A": 3.233, "c_A": 4.577, "c_over_a": 1.416, "mean_u": 0.5, "least_and_most_buckling_of_a_column_A": [0.0, 0.0], "volume_per_cation_site_A3": 20.72, "by_element": {"Al": {"coordination": 3.4, "bond_A": 1.832, "bader_charge_e": 2.52}, "Sc": {"coordination": 4.2, "bond_A": 2.026, "bader_charge_e": 1.85}, "Ga": {"coordination": 3.2, "bond_A": 1.848, "bader_charge_e": 1.68}, "N": {"coordination": 3.4, "bond_A": 1.882, "bader_charge_e": -2.22}}, "mean_stress_in_the_plane_GPa": -31.6}, "r²SCAN": {"a_A": 3.236, "c_A": 4.602}, "PBEsol": {"a_A": 3.238, "c_A": 4.551}, "LDA": {"a_A": 3.215, "c_A": 4.493}, "gap_eV": {"r²SCAN+rVV10": 1.9, "r²SCAN": 1.95, "PBEsol": 1.47, "LDA": 1.4, "HSE06": 2.67}, "last_filled_and_first_empty_levels'_shifts_from_the_wurtzite_phase_eV": {"HSE06": [1.52, -0.61]}}}, "r²SCAN+rVV10_structure_of_the_wurtzite_phase": {"cell_A": [[9.7, 0.0, 0.0], [0.0, 11.201, 0.0], [0.0, 0.0, 10.164]], "fractional_positions": {"Al": "0.9989 0.0092 0.0000; 0.1659 0.2432 0.0020; 0.9975 0.1601 0.2508; 0.9936 0.0067 0.5032; 0.1541 0.2525 0.5005; 0.9948 0.1675 0.7518; 0.1581 0.9256 0.2562; 0.9914 0.4955 0.5088; 0.9947 0.6701 0.7447; 0.1598 0.9209 0.7498; 0.3327 0.1682 0.2607; 0.5056 0.4080 0.2592; 0.5099 0.2484 0.4982; 0.3383 0.4959 0.0090; 0.5017 0.7482 0.9978; 0.5092 0.9201 0.2581; 0.5122 0.7511 0.5051; 0.5051 0.9131 0.7450; 0.8330 0.2441 0.9994; 0.6698 0.1612 0.2582; 0.6738 0.9984 0.5031; 0.8327 0.2478 0.5032; 0.6731 0.1627 0.7460; 0.8365 0.9222 0.2576; 0.6756 0.5014 0.5042; 0.8297 0.7522 0.5068; 0.6723 0.6699 0.7485; 0.8383 0.9215 0.7460", "Sc": "0.1608 0.4103 0.2411; 0.9973 0.4966 0.9844; 0.1591 0.7553 0.0005; 0.1598 0.7540 0.4942; 0.3334 0.9976 0.0056; 0.5022 0.2521 0.0036; 0.3365 0.9995 0.4855; 0.3303 0.1638 0.7375; 0.5063 0.4163 0.7421; 0.3389 0.6721 0.2408; 0.3326 0.4953 0.4888; 0.3343 0.6696 0.7512; 0.6694 0.9992 0.9961; 0.8310 0.4110 0.2489; 0.8320 0.7559 0.9924; 0.6686 0.6696 0.2501", "Ga": "0.1635 0.4126 0.7544; 0.9937 0.6721 0.2591; 0.8308 0.4120 0.7500; 0.6612 0.4995 0.9998", "N": "0.9973 0.0016 0.1899; 0.1650 0.2301 0.1897; 0.9941 0.1672 0.4395; 0.1456 0.4126 0.4443; 0.9993 0.0062 0.6898; 0.1477 0.2515 0.6867; 0.9995 0.1716 0.9405; 0.1815 0.4065 0.9538; 0.9948 0.5129 0.1862; 0.1573 0.7630 0.2094; 0.9820 0.6574 0.4524; 0.1481 0.9294 0.4392; 0.9980 0.5027 0.7001; 0.1536 0.7580 0.7012; 0.9969 0.6673 0.9271; 0.1544 0.9292 0.9368; 0.3364 0.0007 0.2220; 0.5027 0.2433 0.2113; 0.3306 0.1856 0.4505; 0.5202 0.4110 0.4475; 0.3334 0.9832 0.6929; 0.5154 0.2402 0.6843; 0.3263 0.1687 0.9417; 0.4949 0.4242 0.9436; 0.3465 0.4885 0.2008; 0.5063 0.7688 0.1816; 0.3484 0.6763 0.4480; 0.5211 0.9100 0.4431; 0.3233 0.4957 0.6904; 0.5157 0.7529 0.6897; 0.3388 0.6599 0.9642; 0.4999 0.9037 0.9303; 0.6702 0.0010 0.2038; 0.8329 0.2335 0.1874; 0.6717 0.1621 0.4454; 0.8323 0.4119 0.4551; 0.6703 0.9988 0.6929; 0.8336 0.2446 0.6899; 0.6756 0.1703 0.9313; 0.8190 0.4043 0.9442; 0.6545 0.4933 0.1916; 0.8398 0.7646 0.1968; 0.6711 0.6657 0.4537; 0.8364 0.9171 0.4475; 0.6801 0.5110 0.6889; 0.8335 0.7561 0.6961; 0.6566 0.6633 0.9369; 0.8477 0.9286 0.9304"}}, "run_times": ["one phase's search with PET-MAD, and its r²SCAN+rVV10 relaxations in our DFT code, 2 runs (96 atoms): 180 to 212 s each on 8 vCPUs (AMD EPYC).", "one phase's r²SCAN+rVV10 relaxations in our DFT code as a clamped film, with starts and steps from PET-MAD (96 atoms): 127 s on 8 vCPUs (AMD EPYC).", "one route's r²SCAN+rVV10 relaxations and elastic bands in our DFT code, with starts and steps from PET-MAD (96 atoms): 1,309 s on 8 vCPUs (Intel Xeon).", "r²SCAN+rVV10 single points in our DFT code, with a search for lower electronic states and Bader charges (96 atoms): 504 s on 8 vCPUs (AMD EPYC).", "the phases, bands and saddle relaxed again in r²SCAN, in our DFT code, with steps from PET-MAD (96 atoms): 973 s on 8 vCPUs (Intel Xeon).", "r²SCAN single points in our DFT code, with a search for lower electronic states (96 atoms): 182 s on 8 vCPUs (AMD EPYC).", "the phases, bands and saddle relaxed again in PBEsol, in our DFT code, with steps from PET-MAD (96 atoms): 472 s on 8 vCPUs (Intel Xeon).", "PBEsol single points in our DFT code, with a search for lower electronic states (96 atoms): 177 s on 8 vCPUs (Intel Xeon).", "the phases, bands and saddle relaxed again in LDA, in our DFT code, with steps from PET-MAD (96 atoms): 1,007 s on 8 vCPUs (Intel Xeon).", "LDA single points in our DFT code, with a search for lower electronic states (96 atoms): 143 s on 8 vCPUs (Intel Xeon).", "HSE06 single points in our DFT code, with a search for lower electronic states (96 atoms): 766 s on 16 vCPUs (Intel Xeon)."]}